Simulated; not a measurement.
{"series": "The ions of NbF2Clₙ, in the gas", "what_changes": "the number of Cl ligands, n", "about": "These values are gathered from the members' own records, and the series may have further members that aren't given here. A pair of members is compared in the methods that have both. The methods disagree on it if two put it in opposite orders, each by more than any stated margin, and it's otherwise too close to tell if one is within that margin. Signs are counted likewise. A percentage is null where the mean size is within the margin. Agreement between methods doesn't show that they're right.", "quantities": [{"quantity": "the vertical ionisation energy, in eV", "methods_and_checks": ["Single points in PySCF, in a triple-zeta basis with diffuse functions (quadruple zeta for CCSD(T)), on ωB97X-D3(BJ) structures, with a shared spin–orbit shift and, unless the value is vertical, zero-point energy. A member may never have been made. The check that follows covers only the members that are marked as within it. On 24 measured vertical ionisation energies of transition metals' compounds (d⁰ and d¹⁰ halides and oxides, metallocenes and two carbonyls), ωB97M-V is off by a mean of 0.22 eV (2.3%), which passes the limit of 5% that was set beforehand, as do its trends."], "members": [{"member": "NbF2", "ωB97M-V": 8.06, "PBE0-D3(BJ)": 8.29, "r²SCAN-D4": 8.46, "B2GP-PLYP-D3(BJ)": 8.2, "CCSD(T)": 8.28}, {"member": "NbF2Cl", "ωB97M-V": 8.69, "PBE0-D3(BJ)": 8.66, "r²SCAN-D4": 8.43, "B2GP-PLYP-D3(BJ)": 8.55, "CCSD(T)": 8.59}, {"member": "NbF2Cl2", "ωB97M-V": 8.57, "PBE0-D3(BJ)": 8.44, "r²SCAN-D4": 8.12, "B2GP-PLYP-D3(BJ)": 8.27, "CCSD(T)": 8.36}, {"member": "NbF2Cl3", "ωB97M-V": 12.37, "PBE0-D3(BJ)": 11.99, "r²SCAN-D4": 11.6, "B2GP-PLYP-D3(BJ)": 12.29, "CCSD(T)": 12.35}], "agreement": {"margin": 0.05, "all methods": {"on_each_member's_sign": {"agree": 4, "disagree": 0}, "on_each_pair's_order": {"agree": 4, "disagree": 1, "too_close_to_tell": 1}}, "PBE0-D3(BJ) against ωB97M-V": {"on_each_member's_sign": {"agree": 4, "disagree": 0}, "on_each_pair's_order": {"agree": 6, "disagree": 0}, "mean_difference": -0.0775, "mean_absolute_difference_as_percent_of_the_mean_size": 2.0, "mean_absolute_difference_in_changes_between_members_as_percent_of_their_mean_size": 14.8}, "r²SCAN-D4 against ωB97M-V": {"on_each_member's_sign": {"agree": 4, "disagree": 0}, "on_each_pair's_order": {"agree": 4, "disagree": 1, "too_close_to_tell": 1}, "mean_difference": -0.27, "mean_absolute_difference_as_percent_of_the_mean_size": 5.0, "mean_absolute_difference_in_changes_between_members_as_percent_of_their_mean_size": 28.4}, "B2GP-PLYP-D3(BJ) against ωB97M-V": {"on_each_member's_sign": {"agree": 4, "disagree": 0}, "on_each_pair's_order": {"agree": 6, "disagree": 0}, "mean_difference": -0.095, "mean_absolute_difference_as_percent_of_the_mean_size": 1.8, "mean_absolute_difference_in_changes_between_members_as_percent_of_their_mean_size": 10.6}, "CCSD(T) against ωB97M-V": {"on_each_member's_sign": {"agree": 4, "disagree": 0}, "on_each_pair's_order": {"agree": 6, "disagree": 0}, "mean_difference": -0.0275, "mean_absolute_difference_as_percent_of_the_mean_size": 1.5, "mean_absolute_difference_in_changes_between_members_as_percent_of_their_mean_size": 10.5}}}, {"quantity": "the adiabatic ionisation energy, in eV", "methods_and_checks": ["Single points in PySCF, in a triple-zeta basis with diffuse functions (quadruple zeta for CCSD(T)), on ωB97X-D3(BJ) structures, with a shared spin–orbit shift and, unless the value is vertical, zero-point energy. A member may never have been made. Each ion has the lowest form that any start reached. Other isomers weren't searched for, and may lie lower. The check that follows covers only the members that are marked as within it. On 23 measured adiabatic ionisation energies of transition metals' compounds (small oxides, carbonyls, Cp compounds and three monofluorides), ωB97M-V is off by a mean of 0.22 eV (2.9%), which passes the limit of 5% that was set beforehand, as do its trends."], "members": [{"member": "NbF2", "ωB97M-V": 7.93, "PBE0-D3(BJ)": 8.12, "r²SCAN-D4": 8.28, "B2GP-PLYP-D3(BJ)": 8.08, "CCSD(T)": 8.16}, {"member": "NbF2Cl", "ωB97M-V": 8.39, "PBE0-D3(BJ)": 8.34, "r²SCAN-D4": 8.18, "B2GP-PLYP-D3(BJ)": 8.29, "CCSD(T)": 8.33}, {"member": "NbF2Cl2", "ωB97M-V": 8.15, "PBE0-D3(BJ)": 8.03, "r²SCAN-D4": 7.81, "B2GP-PLYP-D3(BJ)": 7.94, "CCSD(T)": 8.02}, {"member": "NbF2Cl3", "ωB97M-V": 10.67, "PBE0-D3(BJ)": 10.5, "r²SCAN-D4": 10.49, "B2GP-PLYP-D3(BJ)": 10.66, "CCSD(T)": 10.74}], "agreement": {"margin": 0.05, "all methods": {"on_each_member's_sign": {"agree": 4, "disagree": 0}, "on_each_pair's_order": {"agree": 4, "disagree": 2}}, "PBE0-D3(BJ) against ωB97M-V": {"on_each_member's_sign": {"agree": 4, "disagree": 0}, "on_each_pair's_order": {"agree": 5, "disagree": 1}, "mean_difference": -0.0375, "mean_absolute_difference_as_percent_of_the_mean_size": 1.5, "mean_absolute_difference_in_changes_between_members_as_percent_of_their_mean_size": 13.6}, "r²SCAN-D4 against ωB97M-V": {"on_each_member's_sign": {"agree": 4, "disagree": 0}, "on_each_pair's_order": {"agree": 4, "disagree": 2}, "mean_difference": -0.095, "mean_absolute_difference_as_percent_of_the_mean_size": 3.1, "mean_absolute_difference_in_changes_between_members_as_percent_of_their_mean_size": 24.8}, "B2GP-PLYP-D3(BJ) against ωB97M-V": {"on_each_member's_sign": {"agree": 4, "disagree": 0}, "on_each_pair's_order": {"agree": 5, "disagree": 1}, "mean_difference": -0.0425, "mean_absolute_difference_as_percent_of_the_mean_size": 1.3, "mean_absolute_difference_in_changes_between_members_as_percent_of_their_mean_size": 13.8}, "CCSD(T) against ωB97M-V": {"on_each_member's_sign": {"agree": 4, "disagree": 0}, "on_each_pair's_order": {"agree": 5, "disagree": 1}, "mean_difference": 0.0275, "mean_absolute_difference_as_percent_of_the_mean_size": 1.4, "mean_absolute_difference_in_changes_between_members_as_percent_of_their_mean_size": 14.3}}}, {"quantity": "the adiabatic electron affinity, in eV", "methods_and_checks": ["Single points in PySCF, in a triple-zeta basis with diffuse functions (quadruple zeta for CCSD(T)), on ωB97X-D3(BJ) structures, with a shared spin–orbit shift and, unless the value is vertical, zero-point energy. A member may never have been made. Each ion has the lowest form that any start reached. Other isomers weren't searched for, and may lie lower. The check that follows covers only the members that are marked as within it. On 36 measured adiabatic electron affinities of transition metals' compounds (mostly oxides and carbonyls, with only two halides), ωB97M-V is off by a mean of 0.20 eV (9.8%), which passes the limit of 12% that was set beforehand, as do its trends."], "members": [{"member": "NbF2", "ωB97M-V": 1.11, "PBE0-D3(BJ)": 0.82, "r²SCAN-D4": 0.71, "B2GP-PLYP-D3(BJ)": 1.0, "CCSD(T)": 1.11}, {"member": "NbF2Cl", "note": "The doublet of NbF2Cl⁻ lies too close to its quartet to be sure of its spin.", "ωB97M-V": 1.29, "PBE0-D3(BJ)": 1.32, "r²SCAN-D4": 1.27, "B2GP-PLYP-D3(BJ)": 1.26, "CCSD(T)": 1.29}, {"member": "NbF2Cl2", "note": "The singlet of NbF2Cl2⁻ lies too close to its triplet to be sure of its spin.", "ωB97M-V": 2.0, "PBE0-D3(BJ)": 1.88, "r²SCAN-D4": 1.74, "B2GP-PLYP-D3(BJ)": 1.89, "CCSD(T)": 1.93}, {"member": "NbF2Cl3", "ωB97M-V": 3.23, "PBE0-D3(BJ)": 3.01, "r²SCAN-D4": 2.77, "B2GP-PLYP-D3(BJ)": 2.96, "CCSD(T)": 3.08}], "agreement": {"margin": 0.05, "all methods": {"on_each_member's_sign": {"agree": 4, "disagree": 0}, "on_each_pair's_order": {"agree": 6, "disagree": 0}}, "PBE0-D3(BJ) against ωB97M-V": {"on_each_member's_sign": {"agree": 4, "disagree": 0}, "on_each_pair's_order": {"agree": 6, "disagree": 0}, "mean_difference": -0.15, "mean_absolute_difference_as_percent_of_the_mean_size": 8.7, "mean_absolute_difference_in_changes_between_members_as_percent_of_their_mean_size": 15.0}, "r²SCAN-D4 against ωB97M-V": {"on_each_member's_sign": {"agree": 4, "disagree": 0}, "on_each_pair's_order": {"agree": 6, "disagree": 0}, "mean_difference": -0.285, "mean_absolute_difference_as_percent_of_the_mean_size": 14.9, "mean_absolute_difference_in_changes_between_members_as_percent_of_their_mean_size": 20.7}, "B2GP-PLYP-D3(BJ) against ωB97M-V": {"on_each_member's_sign": {"agree": 4, "disagree": 0}, "on_each_pair's_order": {"agree": 6, "disagree": 0}, "mean_difference": -0.13, "mean_absolute_difference_as_percent_of_the_mean_size": 6.8, "mean_absolute_difference_in_changes_between_members_as_percent_of_their_mean_size": 10.2}, "CCSD(T) against ωB97M-V": {"on_each_member's_sign": {"agree": 4, "disagree": 0}, "on_each_pair's_order": {"agree": 6, "disagree": 0}, "mean_difference": -0.055, "mean_absolute_difference_as_percent_of_the_mean_size": 2.9, "mean_absolute_difference_in_changes_between_members_as_percent_of_their_mean_size": 7.4}}}, {"quantity": "the peak of the total cross section for ionisation by electrons, in Å²", "methods_and_checks": ["The binary-encounter-Bethe (BEB) model, on PySCF's Hartree–Fock orbitals with its threshold moved to DFT's ionisation energy, or on G₀W₀'s levels from ωB97X-D3(BJ). Both have core potentials beyond Ne. On 1 measured peak cross section of a transition metal's compound, BEB on Hartree–Fock's levels is off by 0.30 Å² (2.0%), but that is too few to judge."], "members": [{"member": "NbF2", "BEB on Hartree–Fock's levels": 6.33, "BEB on G₀W₀'s levels": 7.56}, {"member": "NbF2Cl", "BEB on Hartree–Fock's levels": 8.86, "BEB on G₀W₀'s levels": 10.4}, {"member": "NbF2Cl2", "BEB on Hartree–Fock's levels": 11.2, "BEB on G₀W₀'s levels": 13.2}, {"member": "NbF2Cl3", "BEB on Hartree–Fock's levels": 13.5, "BEB on G₀W₀'s levels": 15.8}], "agreement": {"BEB on G₀W₀'s levels against BEB on Hartree–Fock's levels": {"on_each_member's_sign": {"agree": 4, "disagree": 0}, "on_each_pair's_order": {"agree": 6, "disagree": 0}, "mean_difference": 1.77, "mean_absolute_difference_as_percent_of_the_mean_size": 17.7, "mean_absolute_difference_in_changes_between_members_as_percent_of_their_mean_size": 15.4}}}, {"quantity": "the mean static electronic polarisability, in Å³", "methods_and_checks": ["ωB97M-V without its VV10 term, in PySCF, with all electrons in x2c-TZVPPall and diffuse functions. The polarisability is the electronic part alone, from the dipole in small static fields. The check that follows covers only the members that are marked as within it. On 16 measured polarisabilities (of hydrides, halides, three metallocenes and OsO4), ωB97M-V is off by a mean of 0.31 Å³ (3.6%), which passes the limit of 6% that was set beforehand, as do its trends."], "members": [{"member": "NbF2", "ωB97M-V": 7.82}, {"member": "NbF2Cl", "ωB97M-V": 8.1}, {"member": "NbF2Cl2", "ωB97M-V": 10.1}, {"member": "NbF2Cl3", "ωB97M-V": 13.0}]}]}